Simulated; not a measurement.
{"formula": "Ba3Sc2Sb4", "space_group": "C2/m", "property": "relaxed structure and formation energy", "method": {"name": "r²SCAN+rVV10", "program": "dft"}, "notes": ["A learned potential took the relaxation's first steps, and DFT finished it. No distortion of lower symmetry was looked for, except any that an order of spins or orbitals brings, so the crystal may be unstable against one.", "The values with spin–orbit coupling rest on a further run, with no atom moved. All the others leave it out.", "The hull is built from a list of measured and predicted phases of these elements, in the same method. Most of those were relaxed by a learned potential and then loosely by DFT, which in a few left the potential's cell as it was.", "In our tests the cohesive energies of 22 transition metals missed by 0.4 eV per atom on average, and a compound carries its elements' errors in proportion.", "A label such as Ba1 counts that element's sites, in the structure's order.", "The formation energy is relative to bcc Ba, hcp Sc (ferromagnetic in r²SCAN+rVV10, unlike the real metal; the moments lower that metal by about 40 meV per Sc atom) and rhombohedral Sb.", "Our list of phases has no other structure of this formula, so none was compared."], "caution": "Some of these results are doubtful; see the notes after them.", "values": {"formation_energy_eV_per_atom": -1.163, "energy_above_hull_meV_per_atom": 74, "cohesive_energy_eV_per_atom": 4.08, "band_gap_eV": 0.1, "gap_is_direct": false, "least_direct_gap_eV": 0.38, "density_g_per_cm3": 4.9, "volume_Å3_per_atom": 37.2, "magnetic_order": "none", "formation_energy_with_spin_orbit_eV_per_atom": -1.164, "band_gap_with_spin_orbit_eV": 0.09, "least_direct_gap_with_spin_orbit_eV": 0.38, "dimensions_of_bonding": 3, "is_polar": false, "nearest_neighbours_Å": {"Sc–Sb": 2.76, "Ba–Sb": 3.42}, "neighbours": {"Ba1": "6 Sb (4 at 3.42 and 2 at 3.67 Å) and 4 Sc at 3.98 Å", "Ba2": "7 Sb at 3.65 to 3.83 Å", "Sc": "4 Sb (1 at 2.76, 1 at 2.91 and 2 at 2.92 Å), 2 Sc at 3.56 Å and 2 Ba at 3.98 Å", "Sb1": "3 Sc (1 at 2.91 and 2 at 2.92 Å) and 4 Ba (1 at 3.67, 2 at 3.73 and 1 at 3.83 Å)", "Sb2": "1 Sc at 2.76 Å, 6 Ba (2 at 3.42, 2 at 3.65 and 2 at 3.69 Å) and 1 Sb at 3.63 Å"}, "lowest_mixture_of_other_formulas": [{"formula": "Ba3ScSb3", "space_group": "P2_1/c", "share_of_atoms": 0.778, "formation_energy_eV_per_atom": -1.267, "structure_is_from": "Alexandria"}, {"formula": "ScSb", "space_group": "Fm-3m", "share_of_atoms": 0.222, "formation_energy_eV_per_atom": -1.13, "structure_is_from": "the Materials Project"}], "energy_above_that_mixture_meV_per_atom": 74}, "structure": {"cell": {"a": 18.062, "b": 4.738, "c": 8.402, "beta": 111.35}, "sites": [["Ba", "2a", 0, 0, 0], ["Ba", "4i", 0.1241, 0, 0.5438], ["Sc", "4i", 0.3262, 0, 0.017], ["Sb", "4i", 0.2174, 0, 0.2008], ["Sb", "4i", 0.4752, 0, 0.2705]], "relaxed_in": "r²SCAN+rVV10", "before_relaxation": {"source": "a calculated one from the Alexandria database", "space_group": "C2/m", "cell": {"a": 18.236, "b": 4.783, "c": 8.443, "beta": 111.57}, "sites": [["Ba", "2a", 0, 0, 0], ["Ba", "4i", 0.1254, 0, 0.5486], ["Sc", "4i", 0.3256, 0, 0.0184], ["Sb", "4i", 0.2166, 0, 0.1996], ["Sb", "4i", 0.4759, 0, 0.2735]]}}, "notes_on_the_results": {"notes": ["With a gap as narrow as this crystal's, r²SCAN+rVV10 can put the wrong valley lowest, as it does in Ge.", "No moments survive from a start with parallel spins.", "The band gap is indirect, from a point near k = (1, 0.12, 0) to a point near k = (0, 0.33, 0.5). The least direct gap lies at a point near k = (1, 0.18, 0). Here k is in the reciprocal axes of the conventional cell.", "Spin–orbit coupling changes the gap by at most a third, and on average narrows the direct gaps by under a third of the least one, so the bands are taken not to be inverted by it.", "In r²SCAN+rVV10, a gap as narrow as this crystal's is often half the real one, or less."], "on_the_method": {"known_error": "On compounds with a large volume per atom in our tests, it missed measured formation enthalpies by 0.06 eV per atom and volumes by 1.7% on average. Its competing phases and elements may have used any of our builds. Put on one zero, their energies agreed within 0.13 meV per atom in nine of ten, but about one magnetic run in fifty ended in another state."}}, "run_times": {"relaxation_and_ground_state": ["The learned potential PET-MAD, first guess at the structure, which DFT may not use (9 atoms): 13 s on 4 vCPUs (AMD EPYC).", "r²SCAN+rVV10 single point, 4 runs (9 atoms): from 9 s (36 k-points, light settings) to 15 s (36 k-points, spin-polarised, light settings) on 4 vCPUs (AMD EPYC), summing to 47 s.", "r²SCAN+rVV10 single point (9 atoms, 128 k-points): 9 s on 16 vCPUs (AMD EPYC).", "r²SCAN+rVV10 relaxation, 2 runs (9 atoms): 9 s (135 k-points, 2 steps) and 14 s (60 k-points, 8 steps) on 16 vCPUs (AMD EPYC).", "r²SCAN+rVV10 single point with band energies, 2 runs (9 atoms, 80 k-points): 15 s (bands at 37 k-points) and 19 s (bands at 114 k-points) on 16 vCPUs (AMD EPYC).", "r²SCAN+rVV10 single point with band energies (9 atoms, 80 k-points, bands at 15 k-points): 18 s on 4 vCPUs (AMD EPYC).", "r²SCAN+rVV10+SOC single point with band energies, 2 runs (9 atoms, 36 k-points): 14 s (bands at 15 k-points) and 16 s (with a search for the band edges over many further k-points) on 16 vCPUs (AMD EPYC).", "Together these used 31 vCPU-minutes."]}}